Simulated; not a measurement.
{"formula": "InGaS3", "space_group": "Cmc2_1", "property": "refractive index and optical absorption", "method": {"name": "r²SCAN+rVV10 by independent particles, moved to HSE06's gap, without excitons, local fields, phonons or spin–orbit coupling", "program": "dft", "known_error": "In our tests on 54 crystals with direct gaps over 1.2 eV, it missed the refractive index measured below the gap by 3% on average, while Abbe numbers were about a quarter too high, and absorption near the edge was often only half the measured."}, "notes": ["Local fields would lower the index and the absorption most for light polarised perpendicular to its layers. In our tests on four layered semiconductors, that index less the one within the layers was 0.2 to 0.6 too high, so a large birefringence may be half the real one, and a small one many times too small or of the wrong sign.", "The onsets share the error of HSE06's gap. In our tests on 150 semiconductors to which it gave 1 to 4 eV, HSE06 missed the measured gap by 0.3 eV on average, and was up to about 1 eV too narrow in ionic ones.", "The remaining notes are on the crystal's structure and ground state.", "The gap in r²SCAN+rVV10 is typically 20 to 30% too narrow, by our tests."], "structure": {"cell": {"a": 3.763, "b": 19.235, "c": 6.158}, "sites": [["In", "4a", 0, 0.1667, 0], ["Ga", "4a", 0, 0.3855, 0.0555], ["S", "4a", 0, 0.0646, 0.7064], ["S", "4a", 0, 0.2797, 0.2403], ["S", "4a", 0, 0.3969, 0.6948]], "relaxed_in": "r²SCAN+rVV10", "starting_structure": "a calculated one from the Materials Project"}, "values": {"refractive_index_at_long_wavelengths": 2.46, "electronic_permittivity": 6.08, "refractive_index_at_589_nm": 2.61, "refractive_index_at_589_nm_by_polarisation": {"along a": 2.62, "along b": 2.55, "along c": 2.65}, "birefringence_at_long_wavelengths": 0.1, "birefringence_at_589_nm": 0.103, "abbe_number": 13, "onset_of_direct_absorption_at_1_per_μm_eV": 2.98, "onset_above_band_gap_eV": 0.21, "onset_of_direct_absorption_at_10_per_μm_eV": 3.73, "direct_absorption_at_589_nm_per_μm": 0, "efficiency_of_an_ideal_solar_cell_0.5_μm_thick_by_direct_absorption_percent": 4.4}, "ground_state": {"method": "r²SCAN+rVV10", "program": "dft", "energy_above_hull_meV_per_atom": 0, "magnetic_order": "none"}, "notes_on_the_results": {"notes": ["Every transition is moved up by 0.54 eV, which makes the least direct gap 2.92 eV, as in HSE06. The band gap in HSE06 is 2.77 eV, and without phonons nothing is absorbed between the two.", "The transition across r²SCAN+rVV10's least direct gap, at Γ, is allowed: its Kane energy 2|p|²/m is 2.8 eV, as a mean over polarisations (0.00 along a, 8.5 along b and 0.01 along c). That is summed over the 2 transitions within about 0.03 eV of the lowest.", "Some polarisation reaches 1 per μm at 2.92 eV, and at 3.16 eV all of them do, a spread of 0.24 eV. By axis, it is first reached at 3.11 eV along a, 2.92 eV along b and 3.16 eV along c.", "Up to 10 eV, the mean ε₂, smoothed, has a peak of 10 at 6.9 eV.", "Sunlight (AM1.5G) offers 3.3 mA/cm² above the band gap of 2.77 eV, of which a film 500 nm thick on a mirror, with no reflection at its front, absorbs 2.0. With only the radiative loss of a perfect absorber with that gap, a film's efficiency would be 4.4%."]}, "run_times": {"this_property": ["HSE06 single point with band energies (10 atoms, 48 k-points, bands at 4 k-points): 48 s on 16 vCPUs (AMD EPYC).", "r²SCAN+rVV10 single point with independent-particle optics, 2 runs (10 atoms, 135 k-points): 21 s (1 k-point for the optics, 18 empty bands) and 2.0 min (43 empty bands) on 4 vCPUs (AMD EPYC).", "Together these used 22 vCPU-minutes."]}}